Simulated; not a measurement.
{"formula": "HgGe(PO4)2", "space_group": "C2/m", "property": "effective masses", "method": {"name": "r²SCAN without spin–orbit coupling or phonons, as the bare bands' conductivity masses, averaged over each edge's carriers at 300 K", "program": "The DFT code and BoltzTraP2 26.3.1", "known_error": "In our tests against HSE06 with spin–orbit coupling, r²SCAN's mean masses were 8% off for the electrons of 12 semiconductors and 13% off for the holes of nine, which were mostly too light."}, "notes": ["A carrier's mass is the harmonic mean over directions.", "The distance to the next band is the least at one k-point, among the states within 0.1 eV of the edge.", "Coordinates of k are in the reciprocal axes of the conventional cell.", "The remaining notes are on the crystal's structure and ground state.", "The gap in r²SCAN is typically 20 to 30% too narrow, by our tests."], "structure": {"cell": {"a": 7.988, "b": 5.127, "c": 7.398, "beta": 96.79}, "sites": [["Hg", "2a", 0, 0, 0], ["Ge", "2c", 0, 0, 0.5], ["P", "4i", 0.3342, 0, 0.2992], ["O", "4i", 0.2192, 0, 0.4483], ["O", "4i", 0.2475, 0, 0.1034], ["O", "8j", 0.0517, 0.2552, 0.682]], "relaxed_in": "r²SCAN", "starting_structure": "a calculated one, made by putting other elements into a structure from the Materials Project or the Crystallography Open Database and relaxing it with the learned potential PET-OMat"}, "values": {"electron_mass_mₑ": 0.53, "electron_masses_by_direction_mₑ": {"along [101]": 0.38, "along b": 0.64, "at 4° from [10−1]": 0.67}, "electron_density_of_states_mass_mₑ": 0.54, "effective_density_of_conduction_states_at_300_K_per_cm3": 9.8e+18, "conduction_bottom_at": "Γ", "distance_to_the_next_conduction_band_eV": 2.9, "hole_mass_mₑ": 1.6, "hole_masses_by_direction_mₑ": {"at 6° from [101]": 1.0, "along b": 1.4, "at 2° from [10−1]": 6.1}, "hole_density_of_states_mass_mₑ": 1.9, "effective_density_of_valence_states_at_300_K_per_cm3": 6.7e+19, "valence_top_at": "zone-boundary point k = (1, 0, 0)", "distance_to_the_next_valence_band_eV": 0.62}, "ground_state": {"method": "r²SCAN", "program": "dft", "energy_above_hull_meV_per_atom": 0, "magnetic_order": "none"}, "run_times": {"this_property": ["r²SCAN single point with band energies, 5 runs (12 atoms, 64 k-points): from 4 s (bands at 113 k-points) to 12 s (bands at 320 k-points) on 16 vCPUs, summing to 38 s.", "BoltzTraP2, band interpolation and Boltzmann transport (12 atoms, 3 bands, 624 irreducible k-points): 15 s on 4 vCPUs (AMD EPYC).", "Together these used 11 vCPU-minutes."]}}